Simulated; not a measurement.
{"formula": "YAm5N6", "space_group": "C2/m", "property": "plasma frequency and Fermi velocity", "method": {"name": "r²SCAN", "program": "The DFT code and BoltzTraP2 26.3.1", "known_error": "In our tests on 28 metals, its plasma frequencies missed the measured ones by 13% in the median and were mostly too high, most of all in the magnets Fe and FeSn, at 1.7 and 2.6 times the measured."}, "notes": ["BoltzTraP2 interpolated the bands from 6992 irreducible k-points. The sums over the Fermi surface are at 300 K, without spin–orbit coupling. The plasma frequency is Drude's, unscreened. All electrons are taken to have one mean free path λ, which isn't calculated. Correlations that make electrons heavier are left out.", "In reality an actinide's 5f bands are much changed by spin–orbit coupling and by correlation, which are left out, so these figures are only a rough guide wherever those bands reach the Fermi level.", "These are the figures of the magnetic order that is given, and can change much with that order.", "The remaining notes are on the crystal's structure and ground state.", "Nearly all the compounds of Am from which the hull is built are copies of like elements' compounds, so a missing competing phase is likelier than usual.", "A partly filled 5f shell has several states in r²SCAN, and a calculation can end in one that is up to 0.1 eV per atom above the lowest, with another gap and another ranking of the magnetic orders. In our tests, r²SCAN's volumes for metals with moments on americium ran from 4 to 15% too large. In our tests against measurement, r²SCAN bound trivalent americium too weakly, by about 0.8 eV for each Am atom, and tetravalent by 0.4. So it can make americium divalent where it really isn't.", "The ground state's moments on americium are the spins alone, without the orbital moments that spin–orbit coupling brings. In trivalent americium, the usual kind, the orbital moment cancels the spin, so americium may really have no moment.", "DFT can miss strong correlation in the 5f bands of americium, so the real states at the Fermi level may be quite different.", "r²SCAN can give a metal moments that are too large, or that the real one lacks, and can choose the wrong order."], "caution": "The crystal's structure or ground state is in some doubt; see the notes after the results.", "values": {"plasma_frequency_eV": 1.97, "rms_fermi_velocity_1e5_m_per_s": 1.68, "resistivity_times_mean_free_path_1e-16_ohm_m2": 23.0, "lowest_plasma_frequency_eV": 1.83, "highest_plasma_frequency_eV": 2.15, "resistivity_times_mean_free_path_along_best_axis_1e-16_ohm_m2": 19.9, "resistivity_times_mean_free_path_along_worst_axis_1e-16_ohm_m2": 26.1, "spin_polarisation_of_current_percent": 100}, "structure": {"cell": {"a": 6.103, "b": 10.567, "c": 6.101, "beta": 109.46}, "sites": [["Y", "2a", 0, 0, 0], ["Am", "2d", 0, 0.5, 0.5], ["Am", "4g", 0, 0.3333, 0], ["Am", "4h", 0, 0.1669, 0.5], ["N", "4i", 0.2478, 0, 0.749], ["N", "8j", 0.2487, 0.1663, 0.2483]], "relaxed_in": "r²SCAN", "starting_structure": "a guess, made by putting other elements into another crystal's structure, with its cell estimated from like compounds, by learned potentials and a fit to DFT's volumes"}, "ground_state": {"method": "r²SCAN", "program": "dft", "energy_above_hull_meV_per_atom": 12, "magnetic_order": "ferromagnetic"}, "notes_on_the_results": {"notes": ["The plasma frequency is 2.15 eV at 11° from a, 1.93 along b and 1.83 at 11° from the normal to the ab plane, with a root mean square of 1.97.", "The resistivity times λ is 19.9 × 10⁻¹⁶ Ω m² at 4° from a, 23.9 along b and 26.1 at 4° from the normal to the ab plane, with a harmonic mean of 23.0.", "The mean plasma frequency is 1.97 eV for the majority spin and 0.00 eV for the minority spin, which add in squares. In these sums the two spins have 0.82 and 0.00 states per eV and atom. With one relaxation time, the current's spin polarisation is 100%, in favour of the majority spin.", "The remaining notes are on the crystal's structure and ground state.", "Spin–orbit coupling takes the ground state's density of states at the Fermi level from 0.82 to 1.10 per eV per atom. So large a change may come from a sharp peak, and is then unreliable."]}, "run_times": {"this_property": ["r²SCAN single point with band energies, 34 runs (12 atoms, 8×8×8 k-mesh, spin-polarised): from 1.8 min (bands at 347 k-points) to 5.9 min (bands at 389 k-points) on 16 vCPUs (Intel Xeon), summing to 1.8 h.", "BoltzTraP2, band interpolation and Boltzmann transport, 4 runs (12 atoms): from 5 s (18 bands, 129 irreducible k-points) to 36 s (19 bands, 2,431 irreducible k-points) on 4 vCPUs, summing to 55 s.", "BoltzTraP2, band interpolation and Boltzmann transport (12 atoms, 19 bands, 6,992 irreducible k-points): 1.9 min on 32 vCPUs (AMD EPYC).", "Together these used 30 vCPU-hours."]}}